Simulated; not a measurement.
{"formula": "SrTi8S16", "space_group": "P-3m1", "property": "optical response and colour of a metal", "method": {"name": "r²SCAN+rVV10", "program": "dft", "known_error": "In our tests on 21 metals, its reflectance near 633 nm missed the measured one by 4 percentage points in the median, but by 19 to 28 in copper, TiN and AuAl₂, and in an earlier test by 38 in VN."}, "notes": ["The spectrum is that of independent particles, without local fields or spin–orbit coupling. The free electrons' damping isn't calculated, but taken as 0.1 eV. The transitions between bands are smeared by 0.1 eV, and their lifetimes, which would smooth peaks and dips, are left out.", "A reflectance is a flat surface's at normal incidence, and the colour is that of its mirror reflection in daylight. They and ε are means over polarisations. The film is free-standing and has that mean ε, and the sunlight is AM1.5G. The sphere is far smaller than the wavelength, and a value for a range is a mean over photon energy. The dip is the lowest clear local minimum from 390 to 750 nm, and its place is only rough.", "Local fields would change ε most for light polarised perpendicular to its layers.", "The lowest plasmon is taken as the first energy at which ε₁ rises through zero with an ε₂ under 2, or under 5 if that zero is sharp. The strongest peak of energy loss can lie far higher."], "structure": {"cell": {"a": 6.826, "c": 12.973}, "sites": [["Sr", "1a", 0, 0, 0], ["Ti", "2c", 0, 0, 0.2838], ["Ti", "6i", 0.4981, 0.5019, 0.2802], ["S", "2d", "1/3", "2/3", 0.1681], ["S", "2d", "1/3", "2/3", 0.6144], ["S", "6i", 0.1671, 0.8329, 0.3884], ["S", "6i", 0.1673, 0.8327, 0.831]], "relaxed_in": "r²SCAN+rVV10", "starting_structure": "a guess, made by putting other elements into another crystal's structure, and relaxing or resizing it with learned potentials"}, "values": {"unscreened_plasma_energy_of_free_electrons_eV": 2.06, "least_unscreened_plasma_energy_over_polarisations_eV": 0.07, "polarisation_of_plasmon_and_onset": "across c", "lowest_plasmon_eV": 0.66, "interband_onset_eV": null, "width_of_clear_window_above_plasmon_eV": 0.11, "reflectance_percent": {"450 nm": 24, "550 nm": 39, "633 nm": 36, "650 nm": 36}, "permittivity_at_633_nm": {"ε1": 7.1, "ε2": 9.9}, "dip_in_reflectance": {"wavelength_nm": 400, "reflectance_percent": 21}, "interband_ε2": {"0.5 eV": 0.32, "0.75 eV": 0.49, "1 eV": 6.6, "1.25 eV": 6.5, "1.5 eV": 6.7, "2 eV": 9.9, "3 eV": 3.7, "5 eV": 8.6}, "colour_CIELAB": {"L*": 68, "a*": -6, "b*": 18, "C*": 19}, "sunlight_absorbed_by_an_opaque_piece_percent": 67, "daylight_through_a_10_nm_film_percent": 43, "width_of_hyperbolic_range_eV": 0.2, "absorption_of_a_small_sphere_in_water_um2_per_um3": {"400 to 700 nm": 16, "700 to 1350 nm": 3.9}, "mean_interband_ε2_from_800_to_2500_nm": 4.4}, "ground_state": {"method": "r²SCAN+rVV10", "program": "dft", "energy_above_hull_meV_per_atom": 0, "magnetic_order": "none"}, "notes_on_the_results": {"notes": ["The free electrons' plasma energy is 2.06 eV (2.5 across c and 0.1 along c). The plasmon is given for light polarised across c, where the crystal conducts best. With the transitions between bands, the lowest plasmon lies at 0.66 eV, where that polarisation's ε₁ rises through zero and ε₂, with the free electrons' part, is 2.4. With such a loss a zero counts only if its width is under a fifth of its energy, and this one's width is 0.07 eV, which depends on the assumed damping. By axis, the lowest plasmons are: 0.66 eV across c and 0.40 eV along c.", "Up to 8 eV, the mean ε₂ of the transitions between bands has local peaks of 12 at 2.1 eV and 11 at 4.4 eV. For light polarised across c, the ε₂ of the transitions between bands is already over 1 at 0.3 eV, the lowest energy that is looked at, so no onset is given. But it falls under 1 higher up. Counting only energies below 5 eV, it stays there longest from 0.38 eV, and that stretch ends at 0.77 eV. It stays under 1 from the plasmon up to 0.77 eV, which is a clear window of 0.11 eV.", "At 633 nm, by axis, ε is 6.4 + 13i across c and 8.5 + 3.7i along c. Depending on the polarisation, it reflects 41% across c and 27% along c, a contrast of 14 points.", "Between 0.5 and 5 eV, a small sphere of it in water absorbs with its most prominent peak at 0.61 eV, where its cross-section for each volume is 15 μm² per μm³ and ε is −3.3 + 3.0i for the polarisation that absorbs most. By 5 eV that cross-section has risen further, to 47. The sphere's plasmon needs ε₁ near −3.5 and a small ε₂.", "From 0.41 eV to 0.61 eV the crystal is hyperbolic: ε₁ is negative for one polarisation and positive for another, and in both larger in size than ε₂. The loss matters least at 0.42 eV, where ε is −26 + 8.8i across c and 1.1 + 0.35i along c. Its lower end is set by the positive ε₁, and just beyond it ε is 0.06 + 0.48i along c. Its upper end is set by the negative ε₁, and just beyond it ε is −2.6 + 2.8i across c."]}, "run_times": {"this_property": ["r²SCAN+rVV10 single point with independent-particle optics (25 atoms, 196 k-points, 300 bands, k·p interpolation between the k-points): 98 s on 16 vCPUs (AMD EPYC)."]}}